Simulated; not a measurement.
{"formula": "CsAuS3", "space_group": "C2/c", "property": "phonon spectrum", "method": {"name": "harmonic phonons by finite displacements in r²SCAN+rVV10", "program": "The DFT code for the forces and phonopy 4.13 for the interpolation, with our own scripts for the force constants and sums", "known_error": "In our tests of r²SCAN on insulators without moments, the highest optical frequency at Γ, without any longitudinal shift, was typically 1.3% from the measured one (91 crystals) and the entropy at 298 K 1.2% (62), with nine in ten within about 6 and 4%, but one soft polar mode was 30% too low."}, "notes": ["The force constants are from frozen waves at 6 distinct wavevectors, on a superlattice that is at least 12 Å across.", "The LO–TO splitting is from Born charges and ε∞ found by perturbation theory with r²SCAN.", "The sums over the modes are given whether or not the crystal survives to each temperature, and leave out anharmonicity and thermal expansion.", "An instability between the calculated wavevectors could be missed, as could a weak one to a uniform strain.", "The Debye temperature is that of a Debye spectrum with the same mean frequency, and can lie far from the usual one, which rests on the sound waves.", "The dispersion's lines are in the reciprocal axes of the conventional cell, and run from Γ up to the wave that doubles the primitive cell. A point with * is interpolated, which is least sure for the lowest branches, and can make a real mode imaginary. At ζ = 0 the longitudinal modes have their shift for that direction.", "Wavevectors q are in the reciprocal axes of the conventional cell. After ≡ comes the shortest equivalent one.", "The values leave out spin–orbit coupling.", "The remaining notes are on the crystal's structure and ground state.", "The gap in r²SCAN+rVV10 is typically 20 to 30% too narrow, by our tests."], "structure": {"cell": {"a": 6.199, "b": 13.442, "c": 7.346, "beta": 113.18}, "sites": [["Cs", "4e", 0, 0.1466, 0.25], ["Au", "4e", 0, 0.4197, 0.25], ["S", "4e", 0, 0.814, 0.25], ["S", "8f", 0.2289, 0.4072, 0.07]], "relaxed_in": "r²SCAN+rVV10", "starting_structure": "a calculated one, made by putting other elements into a structure from the Materials Project or the Crystallography Open Database and relaxing it with the learned potential PET-OMat"}, "values": {"has_imaginary_modes": false, "highest_frequency_cm-1": 438, "optical_frequencies_at_gamma_cm-1": [24, 37, 42, 44, 49, 65, 68, 69, 71, 85, 91, 114, 115, 118, 141, 184, 188, 209, 219, 331, 337, 338, 338, 415, 423, 427, 434], "frequencies_at_zone_boundary_cm-1": {"q = (1, 0, 0) ≡ (0, 1, 0)": [14, 21, 29, 32, 40, 46, 48, 50, 58, 66, 70, 70, 77, 99, 114, 114, 129, 133, 186, 186, 213, 217, 332, 337, 337, 338, 414, 423, 426, 434], "q = (1/2, 1/2, 0)": [24, 33, 38, 43, 47, 48, 53, 56, 57, 58, 64, 73, 78, 80, 100, 102, 122, 125, 176, 178, 227, 238, 334, 336, 339, 341, 412, 420, 431, 438], "q = (1/2, 1/2, 1/2)": [24, 26, 34, 42, 43, 43, 48, 56, 63, 64, 67, 75, 79, 81, 94, 106, 120, 127, 176, 180, 230, 237, 334, 335, 340, 340, 414, 415, 436, 437], "q = (0, 0, 1/2)": [29, 29, 34, 34, 45, 45, 46, 46, 64, 64, 68, 68, 90, 90, 114, 114, 130, 130, 186, 186, 214, 214, 336, 336, 337, 337, 419, 419, 430, 430], "q = (1, 0, 1/2) ≡ (0, 1, 1/2)": [29, 29, 38, 38, 42, 42, 52, 52, 56, 56, 69, 69, 89, 89, 111, 111, 133, 133, 187, 187, 214, 214, 335, 335, 337, 337, 417, 417, 431, 431]}, "dispersion_cm-1": {"(ζ, 0, 0)": {"ζ = 0": [0, 0, 0, 24, 37, 42, 49, 51, 65, 68, 71, 71, 85, 92, 115, 115, 118, 141, 185, 188, 209, 219, 332, 337, 338, 338, 420, 423, 427, 434], "ζ = 1/2*": [28, 35, 39, 41, 45, 46, 50, 53, 58, 59, 66, 73, 78, 81, 100, 101, 122, 126, 176, 178, 227, 238, 334, 336, 339, 341, 412, 420, 431, 438], "ζ = 1": [14, 21, 29, 32, 40, 46, 48, 50, 58, 66, 70, 70, 77, 99, 114, 114, 129, 133, 186, 186, 213, 217, 332, 337, 337, 338, 414, 423, 426, 434]}, "(0, ζ, 0)": {"ζ = 0": [0, 0, 0, 24, 37, 42, 44, 49, 68, 69, 71, 74, 85, 91, 115, 115, 123, 141, 184, 188, 209, 220, 331, 337, 338, 338, 415, 423, 427, 434], "ζ = 1/2*": [9, 18, 23, 28, 35, 43, 46, 49, 64, 69, 71, 71, 80, 96, 115, 115, 125, 138, 184, 188, 210, 219, 332, 337, 337, 338, 414, 423, 427, 434], "ζ = 1": [14, 21, 29, 32, 40, 46, 48, 50, 58, 66, 70, 70, 77, 99, 114, 114, 129, 133, 186, 186, 213, 217, 332, 337, 337, 338, 414, 423, 426, 434]}, "(0, 0, ζ)": {"ζ = 0": [0, 0, 0, 24, 37, 42, 49, 50, 65, 68, 71, 72, 85, 92, 115, 118, 119, 141, 184, 188, 209, 219, 333, 337, 338, 338, 416, 423, 427, 434], "ζ = 1/4*": [16, 18, 28, 33, 40, 40, 47, 49, 65, 66, 69, 71, 86, 92, 114, 117, 122, 138, 184, 188, 210, 218, 334, 337, 337, 338, 417, 421, 428, 433], "ζ = 1/2": [29, 29, 34, 34, 45, 45, 46, 46, 64, 64, 68, 68, 90, 90, 114, 114, 130, 130, 186, 186, 214, 214, 336, 336, 337, 337, 419, 419, 430, 430]}}, "density_of_states": {"bin_width_cm-1": 25, "percent_of_modes": [3, 20, 17, 9, 5, 6, 1, 6, 3, 3, 0, 0, 0, 13, 0, 0, 7, 7]}, "mean_frequency_cm-1": 169, "mean_frequency_by_element_cm-1": {"Cs": 53, "Au": 78, "S": 238}, "debye_temperature_of_the_mean_frequency_K": 324, "widest_gap_cm-1": 91, "branch_groups": [{"branches": 18, "range_cm-1": [0, 143], "kinetic_energy_percent": {"S": 37, "Cs": 33, "Au": 30}}, {"branches": 2, "range_cm-1": [173, 188], "kinetic_energy_percent": {"S": 90, "Au": 10}}, {"branches": 2, "range_cm-1": [209, 240], "kinetic_energy_percent": {"S": 98}}, {"branches": 4, "range_cm-1": [331, 341], "kinetic_energy_percent": {"S": 90, "Au": 10}}, {"branches": 4, "range_cm-1": [412, 438], "kinetic_energy_percent": {"S": 100}}], "zero_point_energy_meV_per_atom": 31.4, "vibrational_free_energy_meV_per_atom": {"50 K": 29, "100 K": 22, "200 K": -5, "298 K": -42, "600 K": -199, "1000 K": -466}, "vibrational_entropy_J_per_K_mol_atoms": {"50 K": 9.5, "100 K": 19.0, "200 K": 32.1, "298 K": 40.9, "600 K": 57.5, "1000 K": 70.1}, "isochoric_heat_capacity_J_per_K_mol_atoms": {"50 K": 11.3, "100 K": 16.3, "200 K": 21.1, "298 K": 22.9, "600 K": 24.4, "1000 K": 24.7}, "isochoric_specific_heat_at_298_K_J_per_g_K": 0.269, "mean_on_site_force_constant_N_per_m": {"Cs": 26, "Au": 143, "S": 142}, "rms_displacement_along_one_axis_at_298_K_Å": {"Cs": 0.183, "Au": 0.155, "S": 0.169}, "rms_displacement_along_one_axis_at_0_K_Å": {"Cs": 0.053, "Au": 0.043, "S": 0.062}, "rms_displacement_by_axis_at_298_K_Å": {"Cs": {"a": 0.195, "b": 0.17, "c": 0.166}, "Au": {"a": 0.141, "b": 0.162, "c": 0.163}, "S": {"a": 0.156, "b": 0.183, "c": 0.163}}}, "ground_state": {"method": "r²SCAN+rVV10", "program": "dft", "energy_above_hull_meV_per_atom": 0, "magnetic_order": "none"}, "notes_on_the_results": {"notes": ["The optical frequencies at Γ are without the shift of the longitudinal modes, which takes none above the highest.", "The zone's boundary is listed only where a wave doubles the cell. The softest mode there has 52% of its kinetic energy on Au, 27% on Cs and 22% on S, and moves the atoms mostly along c."]}, "run_times": {"this_property": ["r²SCAN+rVV10 single point (10 atoms, 96 k-points): 25 s on 4 vCPUs (Intel Xeon).", "r²SCAN+rVV10 single point, 75 runs: from 10 s (10 atoms, 96 k-points) to 38 s (20 atoms, 48 k-points) on 16 vCPUs (Intel Xeon), summing to 30 min.", "r²SCAN DFPT permittivity and Born charges with their ground state (10 atoms, 48 k-points, further k-points of its own for the field's response): 32 s on 16 vCPUs (Intel Xeon).", "phonopy, phonon spectrum and thermal properties from given force constants (10 atoms): 3 s on 4 vCPUs (AMD EPYC).", "phonopy, phonon density of states from given force constants (10 atoms): 2 s on 4 vCPUs (AMD EPYC).", "phonopy, phonon dispersion from given force constants (10 atoms): 2 s on 4 vCPUs (AMD EPYC).", "Together these used 8.1 vCPU-hours."]}}